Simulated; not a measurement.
{"formula": "Rb5NpO6", "space_group": "C2/m", "property": "effective masses", "method": {"name": "r²SCAN without spin–orbit coupling or phonons, as the bare bands' conductivity masses, averaged over each edge's carriers at 300 K", "program": "The DFT code and BoltzTraP2 26.3.1"}, "notes": ["A carrier's mass is the harmonic mean over directions.", "The distance to the next band is the least at one k-point, among the states within 0.1 eV of the edge.", "A density-of-states mass gives the effective density of states at 300 K, and can lie under the conductivity mass where a band isn't parabolic.", "Values are capped at 50 mₑ. A heavier mass is only rough, and the interpolation's noise can make it far too light.", "In reality an actinide's 5f bands are much changed by spin–orbit coupling and by correlation, which are left out, so the figures for any edge that is made of them are only a rough guide.", "Coordinates of k are in the reciprocal axes of the conventional cell.", "The remaining notes are on the crystal's structure and ground state.", "Where empty 5f levels set the gap, that in r²SCAN can be far narrower than a hybrid functional's, and we haven't tested it against measurement.", "With spin–orbit coupling a gap in r²SCAN is usually too narrow, so it needn't be nearer the real one than the gap without."], "caution": "Some of these results are doubtful; see the notes after them.", "structure": {"cell": {"a": 6.809, "b": 11.644, "c": 6.607, "beta": 110.34}, "sites": [["Rb", "2a", 0, 0, 0], ["Rb", "4g", 0, 0.3308, 0], ["Rb", "4h", 0, 0.1658, 0.5], ["Np", "2d", 0, 0.5, 0.5], ["O", "4i", 0.3216, 0, 0.6905], ["O", "8j", 0.1862, 0.3769, 0.6924]], "relaxed_in": "r²SCAN", "starting_structure": "a calculated one from the Alexandria database"}, "values": {"electron_mass_mₑ": "over 50", "electron_masses_by_direction_mₑ": {"at 8° from the normal to the ab plane": "over 50", "at 8° from a": "over 50", "along b": "over 50"}, "electron_density_of_states_mass_mₑ": 37, "effective_density_of_conduction_states_at_300_K_per_cm3": 5.8e+21, "conduction_bottom_at": "zone-boundary point k = (0, 1, 0.5)", "distance_to_the_next_conduction_band_eV": 0.9, "hole_mass_mₑ": 4.4, "hole_masses_by_direction_mₑ": {"at 2° from [101]": 3.3, "along b": 4.3, "at 4° from [10−1]": 6.9}, "hole_density_of_states_mass_mₑ": 8.7, "effective_density_of_valence_states_at_300_K_per_cm3": 6.4e+20, "valence_top_at": "zone-boundary point k = (0.5, 0.5, −0.5)", "distance_to_the_next_valence_band_eV": 0.0}, "ground_state": {"method": "r²SCAN", "program": "dft", "energy_above_hull_meV_per_atom": 0, "magnetic_order": "none"}, "notes_on_the_results": {"notes": ["The conduction band comes within 0.02 eV of its bottom at the zone-boundary point k = (0.5, 0.5, −0.5) too.", "Electrons, whose edge lies at the zone-boundary point k = (0, 1, 0.5): 620 mₑ at 8° from the normal to the ab plane, 930 at 8° from a and 1000 along b, with a harmonic mean of 810. Their band comes within 0.02 eV of that edge at the zone-boundary point k = (0.5, 0.5, −0.5), where the gap counts as direct. Their density-of-states mass, with all bands and valleys, is 37.5 mₑ. At the edge's own wavevector, the next band lies 0.97 eV higher. Among the states within 0.1 eV of the edge, that vertical distance falls to about 0.90 eV.", "The gap of these bands, 1.57 eV, is well under HSE06's with spin–orbit coupling, 2.92, so their edges may be other states than the real ones, or have other shapes."], "on_the_method": {"known_error": "We have no test on bands as narrow as its electrons' and holes', whose masses depend strongly on the functional, and whose real carriers often hop as small polarons."}}, "run_times": {"this_property": ["r²SCAN single point with band energies, 4 runs (12 atoms, 36 k-points): from 5 s (bands at 76 k-points) to 18 s (bands at 320 k-points) on 16 vCPUs, summing to 52 s.", "r²SCAN single point with band energies (12 atoms, 36 k-points, bands at 32 k-points): 21 s on 4 vCPUs (Intel Xeon).", "BoltzTraP2, band interpolation and Boltzmann transport (12 atoms, 7 bands, 363 irreducible k-points): 7 s on 4 vCPUs (Intel Xeon).", "Together these used 16 vCPU-minutes."]}}